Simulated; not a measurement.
{"formula": "IrHCl4", "space_group": "C2/c", "property": "Mössbauer parameters", "of": {"nucleus": "193Ir"}, "method": {"name": "r²SCAN+rVV10", "program": "dft", "known_error": "These runs use's own PAW data, which differ from the ground state's."}, "notes": ["Spin–orbit coupling is left out, which can move the gradients at and beside Ir. In our tests it moved some heavy elements' by next to nothing, and Bi's in Bi₂Se₃ by over half.", "The remaining notes are on the crystal's structure and ground state.", "In our tests on compounds of Rh, Ir, Pd, Pt or Au with oxygen or a halogen, the gap in r²SCAN+rVV10 was typically 30 to 50% narrower than HSE06's, which may itself be too wide."], "structure": {"cell": {"a": 5.486, "b": 16.433, "c": 6.117, "beta": 95.79}, "sites": [["Ir", "4e", 0, 0.0521, 0.25], ["H", "4e", 0, 0.6487, 0.25], ["Cl", "8f", 0.2327, 0.049, 0.5947], ["Cl", "8f", 0.2443, 0.1539, 0.1132]], "relaxed_in": "r²SCAN+rVV10", "starting_structure": "a calculated one from the Alexandria database"}, "values": {"sites": {"Ir": {"isomer_shift_mm_per_s": -1.78, "quadrupole_splitting_mm_per_s": 0.88, "Vzz_1e21_V_per_m2": 5.7, "asymmetry": 0.15, "Vzz_axis": "at 21° to its shortest bond (to Cl)"}}}, "ground_state": {"method": "r²SCAN+rVV10", "program": "dft", "energy_above_hull_meV_per_atom": 54, "magnetic_order": "none"}, "notes_on_the_results": {"notes": ["The parameters are for atoms at rest. Velocities are for the γ ray of 73 keV. The splitting has the sign of eQVzz, for the ground level's tabulated quadrupole moment Q of +751 mb (Stone, IAEA, INDC(NDS)-0833, 2021).", "By Löwdin's projections in the DFT code, Ir's d orbitals hold 7.67 electrons, and dxy + dx²−y² − (dxz + dyz)/2 − dz² is 0.00, with z along the axis of Vzz. These counts move charge from anions to cations, so they compare only between sites with like neighbours, and to about 0.03 electron. A positive imbalance makes Vzz more positive, but uneven p orbitals, which aren't counted, often outweigh it.", "The isomer shift is against Ir metal, from the density at the nucleus by a straight line that is fitted to the measured shifts of 7 sites. So few sites make the known error itself unsure, and five of them are complex ions, which we calculated in salts of our own choice."]}, "run_times": {"this_property": ["r²SCAN+rVV10 single point with electric field gradients (12 atoms, 144 k-points): 18 s on 4 vCPUs (Intel Xeon).", "r²SCAN+rVV10 single point (12 atoms, 144 k-points): 15 s on 16 vCPUs (Intel Xeon).", "Together these used 5.2 vCPU-minutes."]}}